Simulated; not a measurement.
{"formula": "Rb3LaPu2O9", "space_group": "P3m1", "property": "relaxed structure and formation energy", "method": {"name": "r²SCAN", "program": "dft", "known_error": "On compounds of Pa to Cm in our tests, with or without rVV10, it missed over 50 measured formation enthalpies by 0.07 to 0.08 eV per atom and 147 volumes by 2.2% on average."}, "notes": ["A learned potential took the relaxation's first steps, and DFT finished it. No distortion of lower symmetry was looked for, except any that an order of spins or orbitals brings, so the crystal may be unstable against one.", "The values with spin–orbit coupling rest on a further run, with no atom moved and the spins started along c. All the others leave it out. With Pa to Cm we haven't tested the coupling's effect on the formation energy against measurement, and it can differ much between functionals and between programs.", "The hull is built from a list of measured and predicted phases of these elements, in the same method. Most of those were relaxed by a learned potential and then loosely by DFT, which in a few left the potential's cell as it was.", "In our tests the cohesive energies of Th to Cm missed by up to 1 eV per atom.", "The density takes Pu's mass number as 244.", "A label such as Rb1 counts that element's sites, in the structure's order.", "The formation energy is relative to bcc Rb, double hcp La, distorted δ-Pu (not its usual form, antiferromagnetic in r²SCAN, unlike the real metal) and O₂ molecules.", "Our list of phases has no other structure of this formula, so none was compared.", "A partly filled 5f shell has several states in r²SCAN, and a calculation can end in one that is up to 0.1 eV per atom above the lowest, with another gap and another ranking of the magnetic orders. An order of the 5f electrons can distort a crystal far more here than it really does: in our tests it strained a cubic one by 3.5%.", "The moments on plutonium are the spins alone, without the orbital moment, which opposes the spin and is usually as large or larger. The real moments on plutonium, and their order, may be quite different, or they may vanish.", "Plutonium has no stable isotope, so this crystal is radioactive.", "With spin–orbit coupling a gap in r²SCAN is usually too narrow, so it needn't be nearer the real one than the gap without.", "r²SCAN can choose the wrong magnetic order, or give one to a crystal that really has none."], "values": {"formation_energy_eV_per_atom": -2.686, "energy_above_hull_meV_per_atom": 52, "cohesive_energy_eV_per_atom": 5.23, "band_gap_eV": 1.02, "gap_is_direct": false, "least_direct_gap_eV": 1.06, "density_g_per_cm3": 6.77, "volume_Å3_per_atom": 16.81, "magnetic_order": "ferrimagnetic", "kind_of_order_is_decided_in_this_method": true, "net_moment_μB_per_formula_unit": 2.0, "formation_energy_with_spin_orbit_eV_per_atom": -2.751, "band_gap_with_spin_orbit_eV": 0.69, "dimensions_of_bonding": 3, "is_polar": true, "nearest_neighbours_Å": {"Pu–O": 1.98, "La–O": 2.34, "Rb–O": 3.06}, "neighbours": {"Rb1": "12 O (3 at 3.06, 3 at 3.07 and 6 at 3.10 Å) [RbO₁₂ cuboctahedron]", "Rb2 and Rb3": "12 O at 3.09 to 3.15 Å [RbO₁₂ cuboctahedron]", "La": "6 O (3 at 2.34 and 3 at 2.46 Å) [LaO₆ octahedron]", "Pu1": "6 O (3 at 1.98 and 3 at 2.04 Å) [PuO₆ octahedron]", "Pu2": "6 O (3 at 2.04 and 3 at 2.28 Å) [PuO₆ octahedron, uneven bonds]", "O1 and O3": "1 Pu at 1.98 to 2.04 Å, 1 La at 2.34 to 2.46 Å and 4 Rb at 3.06 to 3.15 Å", "O2": "2 Pu at 2.04 and 2.28 Å (180° apart) and 4 Rb (1 at 3.09, 2 at 3.10 and 1 at 3.13 Å)"}, "shortest_distances_of_other_pairs_Å": {"Rb–Pu": 3.74, "Rb–La": 3.76}, "lowest_mixture_of_other_formulas": [{"formula": "Rb2PuO4", "space_group": "I4/mmm", "share_of_atoms": 0.467, "formation_energy_eV_per_atom": -2.46, "structure_is_from": "the Materials Project"}, {"formula": "Rb2LaPuO6", "space_group": "Fm-3m", "share_of_atoms": 0.333, "formation_energy_eV_per_atom": -2.692, "structure_is_from": "Alexandria"}, {"formula": "LaPuO4", "space_group": "R-3m", "share_of_atoms": 0.2, "formation_energy_eV_per_atom": -3.467, "structure_is_by_analogy": true}], "energy_above_that_mixture_meV_per_atom": 52}, "structure": {"cell": {"a": 6.192, "c": 7.596}, "sites": [["Rb", "1a", 0, 0, 0], ["Rb", "1b", "1/3", "2/3", 0.3343], ["Rb", "1c", "2/3", "1/3", 0.6649], ["La", "1a", 0, 0, 0.4952], ["Pu", "1b", "1/3", "2/3", 0.8422], ["Pu", "1c", "2/3", "1/3", 0.163], ["O", "3d", 0.1827, 0.8173, 0.6906], ["O", "3d", 0.4911, 0.5089, 0.9934], ["O", "3d", 0.8222, 0.1778, 0.3167]], "relaxed_in": "r²SCAN", "before_relaxation": {"source": "a calculated one from the Alexandria database", "space_group": "P-3m1", "cell": {"a": 6.212, "c": 7.633}, "sites": [["Rb", "1a", 0, 0, 0], ["Rb", "2d", "1/3", "2/3", 0.3361], ["La", "1b", 0, 0, 0.5], ["Pu", "2d", "1/3", "2/3", 0.8422], ["O", "3e", 0.5, 0, 0], ["O", "6i", 0.18, 0.82, 0.6871]]}}, "notes_on_the_results": {"notes": ["The crystal's relaxation began in space group P-3m1 with 15 atoms in the primitive cell, and didn't keep that symmetry.", "Through its 6 O, La shares corners with 6 Pu. Through its 6 O, each Pu shares corners with 3 La and 3 Pu (Pu–O–Pu 180°). That count leaves out Rb.", "Against the structure on which the magnetic orders were first compared, the lowest one's relaxation shifts atoms by up to 0.11 Å.", "The band gap is indirect, from M to a point near k = (0.22, 0.22, 0.5). Both edges of the gap belong to the majority spin. The least direct gap within one spin lies at K. r²SCAN puts the filled 5f levels of plutonium too high and the empty ones too low, so the real gap may be much wider than r²SCAN's, as it was by 1.5 to 2 eV in our tests of three dioxides. Here k is in the reciprocal axes of the conventional cell."]}, "run_times": {"relaxation_and_ground_state": ["The learned potential PET-OMat, first guess at the structure, which DFT may not use (15 atoms): 6 s on 4 vCPUs (AMD EPYC).", "r²SCAN single point, 10 runs (15 atoms): from 21 s (135 k-points, light settings) to 2.6 min (135 k-points, spin-polarised, light settings) on 4 vCPUs (Intel Xeon), summing to 12 min.", "r²SCAN single point, 21 runs (spin-polarised): from 21 s (15 atoms, 36 k-points) to 5.9 min (30 atoms, 72 k-points, light settings) on 16 vCPUs (Intel Xeon), summing to 32 min.", "r²SCAN relaxation, 8 runs (spin-polarised): from 47 s (15 atoms, 144 k-points, 5 steps) to 4.4 min (15 atoms, 72 k-points, 11 steps) on 16 vCPUs (Intel Xeon), summing to 22 min.", "r²SCAN single point with band energies, 2 runs (15 atoms, 144 k-points, spin-polarised): 60 s (bands at 39 k-points) and 69 s (bands at 21 k-points) on 16 vCPUs (Intel Xeon).", "r²SCAN single point with band energies (15 atoms, 36 k-points, bands at 15 k-points, spin-polarised): 58 s on 4 vCPUs (Intel Xeon).", "r²SCAN+SOC single point with band energies, 2 runs (15 atoms, 36 k-points): 1.9 min (bands at 15 k-points) and 8.6 min (with a search for the band edges over many further k-points) on 16 vCPUs (Intel Xeon).", "Together these used 19 vCPU-hours."]}}